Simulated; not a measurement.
{"formula": "BaAlSbS4", "space_group": "P2_1/m", "property": "effective masses", "method": {"name": "r²SCAN+rVV10 without spin–orbit coupling or phonons, as the bare bands' conductivity masses, averaged over each edge's carriers at 300 K", "program": "The DFT code and BoltzTraP2 26.3.1", "known_error": "In our tests against HSE06 with spin–orbit coupling, r²SCAN's mean masses were 8% off for the electrons of 12 semiconductors and 13% off for the holes of nine, which were mostly too light."}, "notes": ["A carrier's mass is the harmonic mean over directions.", "The distance to the next band is the least at one k-point, among the states within 0.1 eV of the edge.", "Spin–orbit coupling on its heavy atoms can change the masses markedly.", "Coordinates of k are in the reciprocal axes of the conventional cell.", "The remaining notes are on the crystal's structure and ground state.", "The gap in r²SCAN+rVV10 is typically 20 to 30% too narrow, by our tests."], "caution": "Some of these results are doubtful; see the notes after them.", "values": {"electron_mass_mₑ": 1.1, "electron_masses_by_direction_mₑ": {"along b": 0.63, "at 2° from [101]": 1.0, "at 9° from [10−1]": 9.3}, "electron_density_of_states_mass_mₑ": 3.6, "effective_density_of_conduction_states_at_300_K_per_cm3": 1.7e+20, "conduction_bottom_at": "near k = (0.03, 0.32, 0.47)", "distance_to_the_next_conduction_band_eV": 0.23, "hole_mass_mₑ": 2.0, "hole_masses_by_direction_mₑ": {"at 2° from [101]": 1.1, "along b": 2.4, "at 9° from [10−1]": 5.6}, "hole_density_of_states_mass_mₑ": 5.1, "effective_density_of_valence_states_at_300_K_per_cm3": 2.9e+20, "valence_top_at": "near k = (0.32, 0.27, 0.19)", "distance_to_the_next_valence_band_eV": 0.01}, "structure": {"cell": {"a": 6.981, "b": 6.728, "c": 8.405, "beta": 108.27}, "sites": [["Ba", "2e", 0.2354, 0.25, 0.4612], ["Al", "2e", 0.7588, 0.25, 0.8156], ["Sb", "2e", 0.2771, 0.25, 0.0089], ["S", "2e", 0.8927, 0.25, 0.6135], ["S", "2e", 0.9591, 0.25, 0.0852], ["S", "4f", 0.4613, 0.0057, 0.2238]], "relaxed_in": "r²SCAN+rVV10", "starting_structure": "a calculated one from the Alexandria database"}, "ground_state": {"method": "r²SCAN+rVV10", "program": "dft", "energy_above_hull_meV_per_atom": 84, "magnetic_order": "none"}, "notes_on_the_results": {"notes": ["HSE06 puts the conduction bottom at Γ, so the electrons' masses may differ from these."]}, "run_times": {"this_property": ["r²SCAN+rVV10 single point with band energies, 6 runs (14 atoms, 24 k-points): from 7 s (bands at 48 k-points) to 20 s (bands at 320 k-points) on 16 vCPUs (AMD EPYC), summing to 86 s.", "r²SCAN+rVV10 single point with band energies (14 atoms, 24 k-points, bands at 2 k-points): 8 s on 4 vCPUs (AMD EPYC).", "BoltzTraP2, band interpolation and Boltzmann transport (14 atoms, 7 bands, 794 irreducible k-points): 25 s on 4 vCPUs (AMD EPYC).", "Together these used 25 vCPU-minutes."]}}